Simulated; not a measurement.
{"formula": "CsPrCdTe3", "space_group": "Cmcm", "property": "Bader charges", "method": {"name": "r²SCAN+rVV10, with Bader's analysis of the density", "program": "our DFT code", "known_error": "In our tests on ten compounds of lanthanides with 4f in the core, our DFT code's charge on the lanthanide was 0.03 to 0.08 e higher than VASP's, and no other element's differed by more."}, "notes": ["Sites are numbered by element in the order of the structure's list, and are given only where an element's atoms differ by 0.05 e or more.", "A Bader charge is not an oxidation state: in a salt it's usually smaller, and in an alloy it also counts how the atoms share the space.", "Our own script averages the atoms' charges, and gives any maximum of the density on a bond between two like atoms of a non-metal or metalloid to those atoms.", "The values leave out spin–orbit coupling.", "The remaining notes are on the crystal's structure and ground state.", "Pr is calculated as trivalent, with its 4f electrons held in the core, so their moment and levels are left out. Its PAW file is pslibrary's, regenerated with an added f projector that was set by agreement with VASP.", "The gap in r²SCAN+rVV10 is typically 20 to 30% too narrow, by our tests.", "With spin–orbit coupling a gap in r²SCAN+rVV10 is usually too narrow, so it needn't be nearer the real one than the gap without.", "The ground state's values with spin–orbit coupling are our DFT code's without it, plus the changes that VASP finds in r²SCAN, since our DFT code can't add it with our PAW files that hold 4f electrons in the core."], "caution": "The crystal's structure or ground state is in some doubt; see the notes after the results.", "structure": {"cell": {"a": 4.607, "b": 16.694, "c": 12.082}, "sites": [["Cs", "4c", 0, 0.2529, 0.25], ["Pr", "4a", 0, 0, 0], ["Cd", "4c", 0, 0.5398, 0.25], ["Te", "4c", 0, 0.9348, 0.25], ["Te", "8f", 0, 0.3713, 0.553]], "relaxed_in": "r²SCAN+rVV10", "starting_structure": "a measured one from the Crystallography Open Database"}, "values": {"mean_charges_e": {"Cs": 0.79, "Pr": 1.78, "Cd": 0.48, "Te": -1.02}, "charges_of_unlike_sites_e": {"Te1": -0.98, "Te2": -1.04}, "mean_basin_volumes_Å3": {"Cs": 39.8, "Pr": 22.0, "Cd": 22.8, "Te": 49.2}}, "ground_state": {"method": "r²SCAN+rVV10", "program": "our DFT code", "energy_above_hull_meV_per_atom": 0, "magnetic_order_without_4f_moments": "none"}, "notes_on_the_results": {"notes": ["The remaining notes are on the crystal's structure and ground state.", "The ground state's band edges weren't searched for again with spin–orbit coupling, so its gap with that may be too wide."]}, "run_times": {"this_property": ["Our DFT code, r²SCAN+rVV10 single point with Bader charges (12 atoms, 96 k-points): 62 s on 4 vCPUs (AMD EPYC)."]}}